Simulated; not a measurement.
{"series": "Loss of Cl from AlClₙ(OiPr)₃₋ₙ as a radical, in the gas", "what_changes": "the number of Cl ligands, n", "about": "These values are gathered from the members' own records, and the series may have further members that aren't given here. A pair of members is compared in the methods that have both. The methods disagree on it if two put it in opposite orders, each by more than any stated margin, and it's otherwise too close to tell if one is within that margin. Signs are counted likewise. A percentage is null where the mean size is within the margin. Agreement between methods doesn't show that they're right.", "quantities": [{"quantity": "the reaction's enthalpy at 298 K, in kJ/mol", "methods_and_checks": ["Single points, in Gaussian bases, on PBE0-D3(BJ) structures, with shared vibrational and spin–orbit terms. CCSD(T) is in a triple-zeta basis, with MP2's correction to quadruple zeta. A member may never have been made. The check that follows covers only the members that are marked as within it. On 36 measured main-group bond enthalpies (nearly all to H, halogens or alkyls, and none of them to Ga or In), ωB97M-V is off by a mean of 10 kJ/mol (3.1%), and passes the marks that were set beforehand."], "members": [{"member": "AlCl(OiPr)2", "ωB97M-V": 510.6, "PBE0-D3(BJ)": 487.0, "r²SCAN-D4": 491.0, "ωB97M(2)": 495.7, "CCSD(T)": 495.8}, {"member": "AlCl2(OiPr)", "ωB97M-V": 498.4, "PBE0-D3(BJ)": 476.2, "r²SCAN-D4": 481.1, "ωB97M(2)": 486.1, "CCSD(T)": 486.5}, {"member": "AlCl3", "ωB97M-V": 487.8, "PBE0-D3(BJ)": 468.3, "r²SCAN-D4": 473.1, "ωB97M(2)": 479.1, "CCSD(T)": 479.2}], "agreement": {"margin": 4.0, "all methods": {"on_each_member's_sign": {"agree": 3, "disagree": 0}, "on_each_pair's_order": {"agree": 3, "disagree": 0}}, "PBE0-D3(BJ) against ωB97M-V": {"on_each_member's_sign": {"agree": 3, "disagree": 0}, "on_each_pair's_order": {"agree": 3, "disagree": 0}, "mean_difference": -21.8, "mean_absolute_difference_as_percent_of_the_mean_size": 4.4, "mean_absolute_difference_in_changes_between_members_as_percent_of_their_mean_size": 18.0}, "r²SCAN-D4 against ωB97M-V": {"on_each_member's_sign": {"agree": 3, "disagree": 0}, "on_each_pair's_order": {"agree": 3, "disagree": 0}, "mean_difference": -17.2, "mean_absolute_difference_as_percent_of_the_mean_size": 3.4, "mean_absolute_difference_in_changes_between_members_as_percent_of_their_mean_size": 21.5}, "ωB97M(2) against ωB97M-V": {"on_each_member's_sign": {"agree": 3, "disagree": 0}, "on_each_pair's_order": {"agree": 3, "disagree": 0}, "mean_difference": -12.0, "mean_absolute_difference_as_percent_of_the_mean_size": 2.4, "mean_absolute_difference_in_changes_between_members_as_percent_of_their_mean_size": 27.2}, "CCSD(T) against ωB97M-V": {"on_each_member's_sign": {"agree": 3, "disagree": 0}, "on_each_pair's_order": {"agree": 3, "disagree": 0}, "mean_difference": -11.8, "mean_absolute_difference_as_percent_of_the_mean_size": 2.4, "mean_absolute_difference_in_changes_between_members_as_percent_of_their_mean_size": 27.2}}}, {"quantity": "the length of the bond that breaks, in Å", "methods_and_checks": ["Relaxed in PBE0-D3(BJ), in the DFT code. On 33 measured gas-phase bond lengths, PBE0-D3(BJ) is off by a mean of 0.009 Å (0.5%), and passes the marks that were set beforehand."], "members": [{"member": "AlCl(OiPr)2", "PBE0-D3(BJ)": 2.088}, {"member": "AlCl2(OiPr)", "PBE0-D3(BJ)": 2.083}, {"member": "AlCl3", "PBE0-D3(BJ)": 2.068}]}]}